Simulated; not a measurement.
{"formula": "Na4B2O5", "space_group": "C2/c", "property": "lattice thermal conductivity", "of": {"temperature_K": 600}, "method": {"name": "the phonons' Boltzmann equation with three-phonon, four-phonon and isotope scattering, and wave-like tunnelling between branches, on forces from r²SCAN", "program": "The DFT code, phono3py 4.13 and FourPhonon 1.3, with our own scripts for the force constants", "known_error": "In our tests near 300 K, some in PBEsol, crystals that were too anharmonic for this method or had imaginary modes came out at 0.3 to 4 times the measured value."}, "notes": ["An element's sites are numbered in the order in which the structure lists them.", "Wavevectors q are in the reciprocal axes of the conventional cell.", "The remaining notes are on the crystal's structure and ground state.", "The gap in r²SCAN is typically 20 to 30% too narrow, by our tests."], "caution": "Some of these results are doubtful; see the notes after them.", "structure": {"cell": {"a": 10.605, "b": 7.965, "c": 6.213, "beta": 110.46}, "sites": [["Na", "8f", 0.133, 0.0368, 0.4226], ["Na", "8f", 0.1417, 0.3267, 0.7734], ["B", "8f", 0.0914, 0.3377, 0.1669], ["O", "4e", 0, 0.4279, 0.25], ["O", "8f", 0.0452, 0.197, 0.0397], ["O", "8f", 0.2167, 0.4021, 0.2152]], "relaxed_in": "r²SCAN", "starting_structure": "a measured one from the Crystallography Open Database"}, "values": {"conductivity_W_per_m_K": null}, "ground_state": {"method": "r²SCAN", "program": "dft", "energy_above_hull_meV_per_atom": 0, "magnetic_order": "none"}, "notes_on_the_results": {"notes": ["The conductivity isn't settled, since at 600 K the calculated widths of its phonons are on average 9.9% of their frequencies, and we trust this perturbation theory only up to 8%. Without four-phonon scattering, whose calculated rates are unsure once they are so high, the mean width would be 5.3%. The fitted force constants give no imaginary phonon.", "The solution itself came to 1.41 W/(m K), as a mean over directions. That and the figures below may be far off, and count as no values. In our tests, crystals that were too anharmonic mostly came out at 0.4 to 0.9 times their measured conductivities, but CuI at 4 times. The force constants were fitted to the forces in 70 randomly displaced supercells, with Born charges found by perturbation theory with r²SCAN.", "By direction, the solution came to 1.82 W/(m K) along a, 1.28 along b and 1.36 along c, and its principal values are 1.08, 1.28 and 1.88. The lowest lies 16° from the normal to a and b.", "The heat capacity is 3.24 MJ/(m³ K). In displacements as large as classical thermal motion's, the cubic forces are 22% of the harmonic ones. The strongest bonds set that figure, which says little of a loosely held atom. Over all the modes, most of which carry little heat, the phonons' widths are on average 9.9% of their frequencies, and would be 5.3% without four-phonon scattering. Four-phonon collisions make 31% of the scattering of those that carry the heat.", "Half of the heat is carried by phonons below 65 cm⁻¹, and nine tenths below 225, in a spectrum that reaches 1458 and whose widest gap runs from 965 to 1091. Half is carried by free paths of over 4.1 nm, in modes that hold 0.55% of the heat capacity. Half is carried by phonons that are faster than 3.1 km/s, and half by those that live longer than 1.1 ps. These medians follow whichever modes still carry the heat, so more scattering can raise them.", "By frequency, in steps of 50 cm⁻¹ from zero, the shares of the heat are 34, 35, 11, 8, 4, 2 and 1%, with 4% above 350. By branch, counted from the lowest at each wavevector, the first 6 carry 19, 28, 22, 2, 2 and 2%, and the other 60 together 25%.", "These are the 8 modes with the largest shares of the heat on this mesh of 350 wavevectors, each with its number of equivalent wavevectors, its frequency, speed and lifetime, and their joint share: branch 3 at q = (1/5, 0, 0), ×2, 46 cm⁻¹, 6.9 km/s, 3.7 ps, 4.1%; branch 3 at q = (1/5, 0, −1/7), ×2, 63 cm⁻¹, 7.3 km/s, 2.1 ps, 3.2%; branch 3 at q = (0, 1/5, 0), ×2, 55 cm⁻¹, 6.4 km/s, 2.3 ps, 3.1%; branch 2 at q = (0, 0, 1/7), ×2, 31 cm⁻¹, 4.1 km/s, 6.3 ps, 3.1%; branch 2 at q = (1/5, 1/5, 0), ×4, 40 cm⁻¹, 4.0 km/s, 3.6 ps, 2.9%; branch 2 at q = (1/5, 1/5, −1/7), ×4, 49 cm⁻¹, 4.0 km/s, 3.1 ps, 2.4%; branch 2 at q = (1/5, 0, 0), ×2, 26 cm⁻¹, 4.0 km/s, 5.9 ps, 2.1%; branch 3 at q = (0, 1/5, 1/7), ×4, 66 cm⁻¹, 5.7 km/s, 1.3 ps, 2.1%. The modes nearest Γ also stand for the longer waves that the mesh misses, so their shares, and those of the lowest frequencies, depend on the mesh. The four-phonon rates are sampled at random, so the lifetime and share of a mode that is scattered mostly that way can be far off.", "It would be 24% higher without four-phonon scattering, 1% higher with one isotope of each element, and the same by relaxation times. Tunnelling between modes gives 57% of it, or 0.80 W/(m K), which is left out of the shares of the heat above. Our own correction for the longest sound waves, which phono3py's mesh samples poorly, gives 7% of the conductivity. In grains of 100 nm, whose walls scatter every phonon, it is 1.37 W/(m K), or 97% as much. That includes 0.80 W/(m K) of tunnelling, which was calculated again with the walls' scattering added to the modes' widths. Of the heat in those grains, tunnelling aside, half is carried below 66 cm⁻¹ and nine tenths below 232, and the lowest three branches carry 66%. With tunnelling, the conductivity within such a grain is 1.75 W/(m K) along a, 1.24 along b and 1.31 along c. Tunnelling isn't calculated again for the mean values without four-phonon scattering and with one isotope of each element, but is held at 0.80 W/(m K).", "By the fitted force constants, the lowest optical mode at Γ is 85 cm⁻¹, with 49% of its kinetic energy on O (36% on O2 and 13% on O3) and 48% on Na (38% on Na2); and the lowest mode of the waves that double the cell, at q = (1/2, 1/2, 0), is 75 cm⁻¹, with 47% of its kinetic energy on O (21% on O2 and 15% on O3), 42% on Na (34% on Na2) and 12% on B. A mode can be low because its atoms are heavy, so these shares needn't show which atom is held most loosely.", "At 600 K its phonons are strongly damped. Heat then also shifts their frequencies, which is left out, and can change the value by a third or more.", "A separate calculation of its harmonic spectrum, by frozen waves, found no imaginary mode at its own wavevectors."]}, "run_times": {"this_property": ["Drawing of randomly displaced supercells: 2 s on 4 vCPUs (AMD EPYC).", "r²SCAN single point, 60 runs: from 7 s (88 atoms, 4 k-points) to 22 s (110 atoms, 9 k-points) on 16 vCPUs, summing to 10 min.", "r²SCAN single point, 14 runs: from 13 s to 17 s (both of those: 66 atoms, 4 k-points) on 4 vCPUs (AMD EPYC), summing to 3.5 min.", "r²SCAN DFPT permittivity and Born charges with their ground state (22 atoms, 36 k-points, further k-points of its own for the field's response): 15 s on 16 vCPUs (AMD EPYC).", "phono3py and FourPhonon, phonon Boltzmann transport with three-phonon scattering and randomly sampled four-phonon processes, after a fit of force constants to given forces (22 atoms, 350 three-phonon q-points): 12 min on 16 vCPUs (Intel Xeon).", "Together these used 6.2 vCPU-hours."]}}